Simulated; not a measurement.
{"material": "amorphous SiO₂/largely crystalline HfO₂ with an oxide layer of 75% Nb and 25% Mg", "family": "dipole layers between amorphous silica and largely crystalline hafnia", "design": {"dopant": "Mg", "codopant": "Nb", "share": 75}, "added_cations_1e14_per_cm2": {"Mg": 1.81, "Nb": 5.44}, "method": "Learned potentials made this structure. NEP89 quenched the two films, and PET-MAD relaxed them, and then, with every mass set to 25 u, melted the middle of the stack at 5000 K, held it at 3200 K for 4.5 ps, cooled it to 1400 K in 9 ps and then to 100 K, and relaxed it. r²SCAN at 500 eV (PAW, Γ point, dipole correction) then relaxed it for up to 12 steps, towards 0.12 eV/Å. Atoms tagged 0 stayed where the potentials put them, and those tagged 2 moved as one body. The undoped stacks' and crystalline oxides' values were calculated beforehand in the DFT code, with the same PAW files. A threshold shift is the vacuum step of a blank, which is the same stack with a layer of HfO₂, less this stack's.", "check_against_measurements": "This method missed its check: for six elements, differences between mean shifts were 0.32 V off, where 0.25 was allowed and predicting no change gives 0.44. That supports a large change's direction, and not its size. The other quantities are unchecked. No measured shift was compared for Nb.", "limits": "There is no silicon channel, gate metal or fixed charge, and the layer was put at the interface by hand. The potentials have no explicit long-range electrostatics. PET-MAD's energies favour large dipoles more than r²SCAN's do, so it probably exaggerates differences between layers. The slab's free faces can set its gap. The melt's height is fixed by an assumed volume for each oxide, which the added thickness mostly repeats.", "note": "This is one small glass. Its step scatters from glass to glass by 0.6 to 1.2 V, depending on the layer, so only the mean of many is a prediction. A state's shares are as the DFT code divides it among the atoms, and another division would give other shares.", "zero_of_the_shifts": "The blank only adds HfO₂ to HfO₂, which should shift nothing, yet its vacuum step lies 0.26 ± 0.05 V from that of the stack with no layer, for an unknown cause. So the zero of these shifts is unsure by about that much, and those from the blank were mostly more negative than the measured ones. This layer's mean shift is negative from the blank and positive from the stack with no layer, so the calculation doesn't show which way it moves a threshold.", "threshold_shift_of_all_cells_V": {"mean": -0.23, "standard_error": 0.07, "cells": 128, "mean_from_the_stack_with_no_layer": 0.035}, "r2SCAN": {"vacuum_step_hafnia_less_silica_eV": -1.631, "slab_gap_eV": 2.469, "highest_filled_state_shares": {"Si": 0.07, "O": 0.93, "Hf": 0.0, "Nb": 0.0, "Mg": 0.0}, "lowest_empty_state_shares": {"Si": 0.01, "O": 0.33, "Hf": 0.03, "Nb": 0.64, "Mg": 0.0}, "threshold_shift_V": 0.669, "largest_force_left_eV_per_angstrom": 0.118, "dopants": {"Mg": {"effective_coordination_number": 4.19, "oxygen_bond_angstrom": 1.985, "share_of_its_oxygens_on_Si": 0.22, "share_of_its_oxygens_on_Hf": 0.44}, "Nb": {"effective_coordination_number": 4.21, "oxygen_bond_angstrom": 1.894, "share_of_its_oxygens_on_Si": 0.13, "share_of_its_oxygens_on_Hf": 0.61}}, "Si_O_Si_bridges": 42, "oxygens_on_one_Si": 11, "O_O_bonds": 0}, "structure_from_the_learned_potentials": {"cell_angstrom": [10.5, 10.5, 29.0], "elements": "Si O Si O O Si Si O Si O O O O Si O Si O O O O Si O Si O O Si Si Si O O O O Si O O Si O O O Si O O O Si O Si O O O O O O O Si Si O O O O O O O Si Si Si O Si O O Si O O Hf Hf Hf Hf Hf O O O Hf Hf O Hf Hf O O O O O O Hf O O O O O O Hf Hf O Hf O O O O O O Hf O O O Hf O Hf O Hf Hf O O O O O Hf O Hf O O O O O Hf Hf O Hf Hf O O O O O O O O O Nb O O O Mg Nb O Nb Nb Nb Nb O O O O O O O O O O Mg O O", "tags": "1111001010010000000001011110000101010010101000101011001100011111111100112221222221112211211212121111121211121212221211212212121212211221211121221111111111111111111111111", "positions_angstrom": [[6.812, 4.757, 8.927], [10.038, 3.279, 17.806], [8.321, 1.028, 18.232], [10.162, 8.678, 9.733], [0.617, 8.298, 5.596], [5.634, 7.336, 8.277], [4.058, 5.19, 10.464], [6.863, 6.361, 8.727], [10.24, 8.838, 11.376], [8.092, 10.269, 7.673], [0.619, 5.64, 5.732], [4.831, 8.07, 9.421], [3.835, 1.949, 5.106], [0.667, 4.243, 6.562], [4.625, 6.351, 7.451], [8.202, 0.136, 6.078], [4.425, 3.103, 7.348], [7.179, 9.641, 5.266], [0.771, 4.534, 8.161], [8.822, 2.155, 8.307], [4.677, 1.736, 8.186], [5.268, 4.638, 9.507], [8.435, 2.931, 6.94], [0.788, 10.028, 11.635], [3.654, 3.89, 11.362], [4.566, 8.261, 10.99], [3.778, 2.25, 11.226], [1.352, 7.004, 6.192], [7.817, 1.752, 5.955], [5.42, 7.312, 5.105], [9.778, 3.491, 6.24], [8.725, 9.083, 11.85], [3.579, 0.453, 5.749], [6.298, 5.532, 12.242], [2.006, 3.444, 6.13], [2.3, 10.319, 12.141], [9.753, 10.49, 5.598], [1.272, 7.04, 7.826], [3.589, 9.368, 11.67], [5.799, 8.831, 5.671], [2.494, 1.37, 11.65], [2.869, 7.014, 5.644], [1.804, 3.411, 15.505], [7.788, 0.97, 8.721], [6.238, 1.427, 8.51], [0.658, 9.84, 6.094], [7.668, 4.263, 10.224], [2.009, 0.063, 5.54], [0.244, 6.046, 10.091], [0.725, 9.852, 7.703], [7.729, 0.312, 10.214], [9.691, 2.618, 14.846], [3.978, 0.544, 7.327], [3.627, 3.347, 5.952], [10.447, 6.023, 11.699], [2.361, 8.608, 9.609], [5.976, 8.555, 7.264], [4.214, 4.76, 5.353], [7.401, 4.099, 7.463], [6.867, 1.726, 15.036], [0.312, 7.544, 12.16], [4.037, 1.891, 9.663], [7.667, 4.855, 11.77], [1.335, 5.781, 8.994], [7.349, 9.844, 11.501], [4.229, 6.616, 11.406], [1.034, 8.811, 8.9], [8.836, 5.937, 11.847], [4.566, 9.791, 5.188], [4.319, 6.324, 5.848], [3.802, 9.566, 19.334], [2.822, 5.536, 9.482], [6.98, 4.368, 22.363], [9.567, 2.614, 23.462], [4.317, 9.617, 23.455], [2.829, 4.677, 18.645], [9.569, 9.614, 23.459], [8.42, 0.868, 23.887], [5.57, 6.115, 21.879], [2.849, 6.117, 22.074], [1.733, 4.368, 22.366], [5.596, 6.011, 19.76], [6.714, 5.849, 18.04], [5.742, 2.605, 19.728], [9.566, 6.113, 23.461], [5.611, 4.37, 23.838], [1.469, 7.944, 20.218], [6.885, 4.384, 20.124], [0.36, 7.87, 23.828], [3.849, 6.565, 18.964], [0.723, 4.878, 12.421], [1.733, 7.868, 22.358], [1.518, 0.81, 20.039], [8.419, 4.368, 23.89], [4.504, 1.593, 18.568], [0.36, 4.363, 23.836], [0.66, 9.041, 18.067], [9.491, 0.981, 19.454], [5.092, 6.082, 13.741], [8.276, 4.452, 18.282], [3.403, 4.922, 14.057], [6.982, 7.862, 22.36], [4.875, 9.862, 14.622], [2.846, 2.62, 22.078], [6.477, 0.85, 20.352], [4.38, 4.215, 19.825], [1.31, 6.157, 18.278], [0.322, 2.61, 21.88], [0.368, 2.724, 19.699], [8.101, 6.113, 22.068], [6.451, 7.821, 20.224], [5.567, 2.626, 21.879], [6.983, 0.867, 22.36], [2.846, 9.618, 22.067], [10.403, 9.519, 19.854], [5.609, 0.869, 23.827], [2.779, 0.723, 18.296], [5.837, 9.584, 19.483], [8.42, 7.86, 23.887], [0.666, 8.57, 15.346], [8.095, 2.619, 22.073], [3.17, 7.871, 23.885], [7.445, 2.447, 18.414], [4.317, 2.619, 23.464], [2.354, 7.282, 16.488], [1.731, 0.867, 22.36], [7.451, 10.2, 18.368], [3.17, 0.866, 23.886], [9.359, 6.162, 17.921], [0.319, 9.618, 21.874], [5.61, 7.868, 23.831], [2.621, 8.088, 18.368], [2.868, 8.894, 15.094], [3.169, 4.371, 23.895], [4.318, 6.118, 23.464], [10.43, 6.265, 19.798], [5.569, 9.613, 21.871], [1.543, 4.393, 20.26], [1.951, 2.758, 18.322], [3.998, 4.261, 17.073], [0.326, 6.113, 21.881], [9.521, 4.396, 19.934], [0.36, 0.862, 23.834], [8.093, 9.615, 22.078], [9.333, 7.922, 20.04], [7.158, 7.344, 16.791], [5.923, 8.386, 17.611], [4.888, 1.787, 12.328], [3.836, 7.539, 14.064], [1.427, 4.814, 14.111], [4.021, 3.642, 15.335], [2.283, 10.211, 13.741], [5.536, 0.83, 13.889], [7.857, 3.257, 14.737], [0.396, 2.453, 16.304], [0.31, 7.055, 16.493], [6.099, 8.768, 11.417], [0.192, 5.722, 15.356], [9.154, 0.975, 16.848], [4.183, 1.852, 15.082], [8.858, 8.165, 16.429], [1.237, 0.858, 16.667], [3.119, 9.663, 16.999], [7.942, 3.687, 12.902], [5.739, 4.218, 14.735], [8.025, 4.327, 16.214], [10.154, 9.863, 16.407], [6.987, 0.241, 12.795], [6.386, 6.852, 15.204]]}, "structure_after_r2SCAN": {"cell_angstrom": [10.5, 10.5, 29.0], "elements": "Si O Si O O Si Si O Si O O O O Si O Si O O O O Si O Si O O Si Si Si O O O O Si O O Si O O O Si O O O Si O Si O O O O O O O Si Si O O O O O O O Si Si Si O Si O O Si O O Hf Hf Hf Hf Hf O O O Hf Hf O Hf Hf O O O O O O Hf O O O O O O Hf Hf O Hf O O O O O O Hf O O O Hf O Hf O Hf Hf O O O O O Hf O Hf O O O O O Hf Hf O Hf Hf O O O O O O O O O Nb O O O Mg Nb O Nb Nb Nb Nb O O O O O O O O O O Mg O O", "tags": "1111001010010000000001011110000101010010101000101011001100011111111100112221222221112211211212121111121211121212221211212212121212211221211121221111111111111111111111111", "positions_angstrom": [[6.873, 4.761, 8.925], [10.581, 3.296, 17.691], [8.876, 1.03, 18.147], [10.283, 8.674, 9.769], [0.617, 8.298, 5.596], [5.634, 7.336, 8.277], [4.14, 5.166, 10.468], [6.863, 6.361, 8.727], [10.398, 8.837, 11.397], [8.092, 10.269, 7.673], [0.619, 5.64, 5.732], [4.936, 8.108, 9.456], [3.835, 1.949, 5.106], [0.667, 4.243, 6.562], [4.625, 6.351, 7.451], [8.202, 0.136, 6.078], [4.425, 3.103, 7.348], [7.179, 9.641, 5.266], [0.771, 4.534, 8.161], [8.822, 2.155, 8.307], [4.677, 1.736, 8.186], [5.358, 4.58, 9.54], [8.435, 2.931, 6.94], [0.92, 10.038, 11.707], [3.757, 3.88, 11.394], [4.705, 8.232, 11.033], [3.909, 2.251, 11.242], [1.352, 7.004, 6.192], [7.817, 1.752, 5.955], [5.42, 7.312, 5.105], [9.778, 3.491, 6.24], [8.866, 9.035, 11.857], [3.579, 0.453, 5.749], [6.566, 5.556, 12.141], [2.006, 3.444, 6.13], [2.455, 10.317, 12.16], [9.753, 10.49, 5.598], [1.272, 7.04, 7.826], [3.692, 9.338, 11.638], [5.799, 8.831, 5.671], [2.641, 1.369, 11.695], [2.869, 7.014, 5.644], [2.279, 3.443, 15.417], [7.788, 0.97, 8.721], [6.238, 1.427, 8.51], [0.658, 9.84, 6.094], [7.847, 4.306, 10.152], [2.009, 0.063, 5.54], [0.372, 6.073, 10.104], [0.725, 9.852, 7.703], [7.794, 0.27, 10.191], [10.131, 2.605, 14.712], [3.978, 0.544, 7.327], [3.627, 3.347, 5.952], [10.699, 6.03, 11.72], [2.464, 8.654, 9.522], [5.976, 8.555, 7.264], [4.214, 4.76, 5.353], [7.401, 4.099, 7.463], [7.277, 1.745, 14.982], [0.506, 7.558, 12.178], [4.073, 1.9, 9.673], [7.917, 4.822, 11.708], [1.411, 5.758, 8.978], [7.499, 9.805, 11.485], [4.374, 6.581, 11.375], [1.106, 8.786, 8.856], [9.107, 5.854, 11.927], [4.566, 9.791, 5.188], [4.319, 6.324, 5.848], [4.362, 9.591, 19.23], [2.9, 5.489, 9.464], [7.544, 4.375, 22.263], [10.131, 2.622, 23.362], [4.881, 9.624, 23.355], [3.376, 4.714, 18.594], [10.133, 9.621, 23.359], [8.984, 0.875, 23.787], [6.135, 6.123, 21.779], [3.413, 6.124, 21.974], [2.297, 4.375, 22.266], [6.14, 6.026, 19.658], [7.232, 5.844, 17.934], [6.294, 2.615, 19.63], [10.13, 6.12, 23.361], [6.175, 4.377, 23.738], [2.018, 7.96, 20.12], [7.443, 4.395, 20.019], [0.925, 7.877, 23.728], [4.39, 6.597, 18.887], [1.089, 4.938, 12.384], [2.298, 7.875, 22.258], [2.079, 0.809, 19.939], [8.983, 4.375, 23.79], [5.061, 1.632, 18.456], [0.924, 4.37, 23.736], [1.162, 9.017, 17.973], [10.061, 1.026, 19.35], [5.548, 6.145, 13.722], [8.804, 4.448, 18.187], [3.848, 5.022, 14.046], [7.546, 7.87, 22.26], [5.224, 9.93, 14.561], [3.41, 2.627, 21.978], [7.014, 0.86, 20.256], [4.937, 4.239, 19.746], [1.84, 6.164, 18.19], [0.886, 2.617, 21.78], [0.926, 2.733, 19.589], [8.665, 6.121, 21.968], [7.008, 7.825, 20.128], [6.132, 2.633, 21.779], [7.548, 0.875, 22.26], [3.41, 9.625, 21.967], [10.935, 9.52, 19.757], [6.174, 0.876, 23.727], [3.332, 0.77, 18.191], [6.395, 9.584, 19.391], [8.984, 7.867, 23.787], [1.164, 8.552, 15.271], [8.66, 2.626, 21.973], [3.734, 7.878, 23.785], [7.986, 2.435, 18.324], [4.881, 2.626, 23.364], [2.886, 7.315, 16.413], [2.295, 0.874, 22.26], [8.082, 10.162, 18.356], [3.734, 0.873, 23.786], [9.86, 6.18, 17.863], [0.883, 9.626, 21.774], [6.175, 7.875, 23.731], [3.164, 8.12, 18.284], [3.314, 8.925, 15.021], [3.734, 4.378, 23.795], [4.882, 6.125, 23.364], [10.973, 6.26, 19.715], [6.133, 9.62, 21.772], [2.079, 4.424, 20.18], [2.51, 2.792, 18.258], [4.516, 4.356, 17.01], [0.89, 6.12, 21.781], [10.07, 4.386, 19.831], [0.924, 0.87, 23.734], [8.657, 9.622, 21.978], [9.888, 7.92, 19.992], [7.701, 7.348, 16.706], [6.486, 8.417, 17.516], [5.078, 1.809, 12.295], [4.311, 7.626, 13.94], [1.891, 4.858, 14.029], [4.468, 3.715, 15.292], [2.551, 10.246, 13.76], [5.849, 0.916, 13.849], [8.292, 3.233, 14.642], [0.86, 2.464, 16.163], [0.815, 7.063, 16.444], [6.231, 8.748, 11.482], [0.682, 5.725, 15.314], [9.654, 0.986, 16.736], [4.587, 1.909, 15.106], [9.392, 8.16, 16.352], [1.721, 0.898, 16.597], [3.616, 9.705, 16.913], [8.177, 3.605, 12.792], [6.182, 4.261, 14.678], [8.516, 4.306, 16.124], [10.663, 9.873, 16.293], [7.244, 0.291, 12.737], [6.911, 6.901, 15.117]]}, "run_times": ["melt and quench of 2 cells with the learned potential PET-MAD, 64 runs (169 atoms): 3,470 to 7,090 s each on 4 vCPUs (AMD EPYC, Intel Xeon).", "r²SCAN relaxation, 128 runs (169 atoms): 114 to 1,054 s each on 16 vCPUs (AMD EPYC, Intel Xeon).", "HSE06 single point, 4 runs (169 atoms): 475 to 845 s each on 16 vCPUs (AMD EPYC, Intel Xeon)."]}